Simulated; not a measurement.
{"formula": "AuSbP2F12", "space_group": "P2_1/c", "property": "Bader charges", "method": {"name": "r²SCAN+rVV10, with Bader's analysis of the density", "program": "our DFT code", "known_error": "In our tests on over 100 crystals, our DFT code's and VASP's mean charges of an element differed by 0.01 e in the median, and by about 0.3 e at most, in perchlorates, where our DFT code's match a calculation with all the electrons."}, "notes": ["Sites are numbered by element in the order of the structure's list, and are given only where an element's atoms differ by 0.05 e or more.", "A Bader charge is not an oxidation state: in a salt it's usually smaller, and in an alloy it also counts how the atoms share the space.", "Our own script averages the atoms' charges, and gives any maximum of the density on a bond between two like atoms of a non-metal or metalloid to those atoms.", "The values leave out spin–orbit coupling.", "The remaining notes are on the crystal's structure and ground state.", "In a crystal of molecules, the gap in r²SCAN+rVV10 was typically 35 to 45% narrower than by G₀W₀ in our tests.", "With spin–orbit coupling a gap in r²SCAN+rVV10 is usually too narrow, so it needn't be nearer the real one than the gap without."], "values": {"mean_charges_e": {"Au": 0.22, "Sb": 3.39, "P": 2.77, "F": -0.76}, "charges_of_unlike_sites_e": {"F1": -0.72, "F2": -0.73, "F3": -0.72, "F4": -0.8, "F5": -0.8, "F6": -0.8}, "mean_basin_volumes_Å3": {"Au": 27.3, "Sb": 8.2, "P": 7.3, "F": 15.9}}, "structure": {"cell": {"a": 8.04, "b": 8.63, "c": 7.988, "beta": 118.63}, "sites": [["Au", "2a", 0, 0, 0], ["Sb", "2c", 0, 0, 0.5], ["P", "4e", 0.3184, 0.0272, 0.159], ["F", "4e", 0.1413, 0.6067, 0.9024], ["F", "4e", 0.1613, 0.1743, 0.5519], ["F", "4e", 0.1664, 0.5805, 0.2449], ["F", "4e", 0.4042, 0.1122, 0.351], ["F", "4e", 0.4135, 0.1113, 0.0585], ["F", "4e", 0.4306, 0.6251, 0.7163]], "relaxed_in": "r²SCAN+rVV10", "starting_structure": "a calculated one from the Materials Project"}, "ground_state": {"method": "r²SCAN+rVV10", "program": "our DFT code", "energy_above_hull_meV_per_atom": 111, "magnetic_order": "none"}, "run_times": {"this_property": ["Our DFT code, r²SCAN+rVV10 single point with Bader charges (32 atoms, 90 k-points): 31 s on 16 vCPUs (Intel Xeon)."]}}